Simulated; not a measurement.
{"formula": "Cs2C2O4", "space_group": "P2_1/c", "property": "orbital make-up of the electronic states", "method": {"name": "r²SCAN, with Löwdin's projections of the states", "program": "our DFT code", "known_error": "In our tests on 61 crystals, our DFT code and VASP agreed within 0.05 eV on a centre and 1 point on a share nine times in ten, but another choice of orbitals often changes a share by 10 to 60% of itself, and typically moves a centre by 0.1 eV, or by 0.3 for an early metal's d and 0.7 for a metal's p."}, "notes": ["Our DFT code projects the states on free atoms' orbitals, made orthogonal by Löwdin's method, and our own script averages over energy, so counts and shares are approximate.", "A shell's centre is the mean energy of the middle 80% of its filled states, over all its element's atoms, and its marks are the means around their 10% and 90% points. Its count includes its share of the bonds, so a formally empty shell has one too.", "Energies are from the valence-band top, and states are counted down to −12 eV, or −17 for Cs 5p. A shell may have gaps between its marks, so its centre is a mean and needn't be a level. Weight in a distant band can pull a mark far out, and the centre too.", "The shares of the highest filled and the lowest empty state are means over any states that are degenerate with them. Those within 0.3 eV can differ, since a flatter band nearby can outweigh that state.", "The rest of the states lies in shells that aren't named, such as most elements' outer s, or in no orbital, as between the atoms. Most metals' empty p shells aren't projected on, so their neighbours' counts and shares take in part of that weight.", "The empty d shell of Cs isn't projected on, so the other atoms' shares take in part of that weight.", "These states are calculated without spin–orbit coupling, which would split Cs 5p.", "The remaining notes are on the crystal's structure and ground state.", "The gap in r²SCAN is typically 20 to 30% too narrow, by our tests."], "caution": "Some of these results are doubtful; see the notes after them.", "structure": {"cell": {"a": 6.587, "b": 10.968, "c": 8.641, "beta": 97.28}, "sites": [["Cs", "4e", 0.2144, 0.2018, 0.0177], ["Cs", "4e", 0.2693, 0.5894, 0.1663], ["C", "4e", 0.1894, 0.5563, 0.7754], ["C", "4e", 0.3343, 0.6085, 0.6671], ["O", "4e", 0.046, 0.625, 0.8052], ["O", "4e", 0.2262, 0.0494, 0.3297], ["O", "4e", 0.2768, 0.6072, 0.5227], ["O", "4e", 0.5002, 0.152, 0.7657]], "relaxed_in": "r²SCAN", "starting_structure": "a measured one from the Crystallography Open Database"}, "values": {"filled_shells": {"Cs 5p": {"electrons_per_atom": 6.0, "centre_eV": -6.95, "lower_mark_eV": -7.6, "upper_mark_eV": -5.7}, "C 2p": {"electrons_per_atom": 1.9, "centre_eV": -6.46, "lower_mark_eV": -10.8, "upper_mark_eV": -3.4}, "O 2p": {"electrons_per_atom": 4.8, "centre_eV": -3.13, "lower_mark_eV": -6.9, "upper_mark_eV": -0.6}}, "shares_within_0.3_eV_of_the_valence_band_top_percent": {"O 2p": 81, "C 2p": 8, "the rest": 11}, "shares_within_0.3_eV_of_the_conduction_band_bottom_percent": {"C 2p": 46, "O 2p": 38, "the rest": 16}, "shares_of_the_highest_filled_state_percent": {"O 2p": 81, "C 2p": 9, "the rest": 10}, "shares_of_the_lowest_empty_state_percent": {"C 2p": 42, "O 2p": 35, "the rest": 23}}, "ground_state": {"method": "r²SCAN", "program": "our DFT code", "energy_above_hull_meV_per_atom": 19, "magnetic_order": "none"}, "notes_on_the_results": {"notes": ["What a shell has below the lowest energy that is counted, as in the 2s bands of N, O and F, is left out, so its count can be short. That limit may run through a band here, so the marks and centres of C 2p may depend on it.", "The highest energy at which Cs 5p holds most of the states is −6.39 eV, with no empty range between that and the next filled states.", "The remaining notes are on the crystal's structure and ground state.", "Learned potentials relaxed some other structures of this formula and put them higher, and DFT didn't calculate them, so one may still be lower."]}, "run_times": {"this_property": ["Our DFT code, r²SCAN single point with density of states (32 atoms, 36 k-points, 315-point k-mesh for the density of states): 61 s on 16 vCPUs (AMD EPYC)."]}}